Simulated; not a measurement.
{"formula": "AgPd(IO3)3", "space_group": "P-1", "property": "spin–orbit splittings at the band edges", "method": {"name": "r²SCAN with spin–orbit coupling", "program": "dft", "known_error": "In our tests on 11 semiconductors with no atom heavier than tellurium, r²SCAN's split-off energies were typically 5% under the measured ones (in Carrier and Wei, arXiv:cond-mat/0403409), while its gaps are usually too narrow, and its spin splittings have had only one test against measurement (Sakano et al., arXiv:1205.3005)."}, "notes": ["The bands, and so the gap, were made self-consistent with spin–orbit coupling, with no atom moved.", "The crystal has an inversion, which with time reversal keeps every level twofold, so no band's spins are split.", "Coordinates of k are in the reciprocal axes of the conventional cell.", "The remaining notes are on the crystal's structure and ground state.", "r²SCAN puts Cu's and Ag's filled d levels too high, so such a compound's gap is typically 0.8 to 1.5 eV too narrow, and can close."], "values": {"r²SCAN_gap_without_the_coupling_eV": 1.87, "r²SCAN_gap_with_the_coupling_eV": 1.81, "valence_top_at": "zone-boundary point k = (0, 0.5, 0)", "conduction_bottom_at": "zone-boundary point k = (0.5, 0, 0.5)", "valence_spin_splitting_meV": 0, "valence_spin_splitting_coefficient_α_eV_Å": 0, "conduction_spin_splitting_meV": 0, "conduction_spin_splitting_coefficient_α_eV_Å": 0}, "structure": {"cell": {"a": 7.385, "b": 8.078, "c": 8.519, "alpha": 63.18, "beta": 76.7, "gamma": 82.74}, "sites": [["Ag", "2i", 0.3085, 0.164, 0.1635], ["Pd", "1a", 0, 0, 0], ["Pd", "1b", 0, 0, 0.5], ["I", "2i", 0.2588, 0.6448, 0.7632], ["I", "2i", 0.2815, 0.2054, 0.5992], ["I", "2i", 0.3045, 0.7114, 0.2145], ["O", "2i", 0.0817, 0.2222, 0.7703], ["O", "2i", 0.107, 0.861, 0.7236], ["O", "2i", 0.137, 0.2272, 0.438], ["O", "2i", 0.2198, 0.56, 0.0018], ["O", "2i", 0.2724, 0.9329, 0.014], ["O", "2i", 0.3253, 0.4466, 0.5065], ["O", "2i", 0.3319, 0.828, 0.3469], ["O", "2i", 0.4512, 0.3282, 0.8649], ["O", "2i", 0.4781, 0.764, 0.6874]], "relaxed_in": "r²SCAN", "starting_structure": "a measured one from the Crystallography Open Database"}, "ground_state": {"method": "r²SCAN", "program": "dft", "energy_above_hull_meV_per_atom": 6, "magnetic_order": "none"}, "notes_on_the_results": {"notes": ["Without the coupling, neither edge is a threefold level that lies clear of the other bands, so no split-off energy is given."]}, "run_times": {"this_property": ["r²SCAN+SOC single point with band energies (28 atoms, 3×3×3 k-mesh, with a search for the band edges over many further k-points): 40 s on 16 vCPUs (Intel Xeon)."]}}